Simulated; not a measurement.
{"formula": "ZrTi4Co5", "space_group": "P4/mmm", "property": "electric field gradients and quadrupole couplings", "method": {"name": "r²SCAN", "program": "dft", "known_error": "In our tests on 74 crystals, none a known magnet or with a U, 83 quadrupole couplings lay typically 10% from the measured ones, but small ones can be far off, and in four salts with nearly degenerate d orbitals Fe's Mössbauer splittings were mostly 1.6 to 3 times too large."}, "notes": ["The gradients are for atoms at rest. Vzz is the tensor's principal value of largest size. A coupling is the size of eQVzz/h, for the isotope's tabulated quadrupole moment Q (Stone, IAEA, INDC(NDS)-0833, 2021). A site's number counts its element's sites in the structure's order.", "The gradients are those of the magnetic state, whose order, uneven filling of the orbitals or slight distortion can give a site a gradient or an asymmetry that the structure's symmetry forbids. Where it makes a site's atoms differ, the largest is given. An NQR line leaves out the hyperfine field of that order, which would split it.", "The remaining notes are on the crystal's structure and ground state.", "r²SCAN puts the magnetic metals Cr, Fe and Co too low in energy beside many of their compounds, so one that has been made can seem unstable, most of all where that element is among its competing phases.", "r²SCAN can give a metal moments that are too large, or that the real one lacks, and can choose the wrong order."], "caution": "Some of these results are doubtful; see the notes after them.", "structure": {"cell": {"a": 3.022, "c": 15.266}, "sites": [["Zr", "1a", 0, 0, 0], ["Ti", "2g", 0, 0, 0.208], ["Ti", "2g", 0, 0, 0.4028], ["Co", "1d", 0.5, 0.5, 0.5], ["Co", "2h", 0.5, 0.5, 0.1158], ["Co", "2h", 0.5, 0.5, 0.3061]], "relaxed_in": "r²SCAN", "starting_structure": "a calculated one from the Alexandria database"}, "values": {"sites": {"Zr": {"Vzz_1e21_V_per_m2": -3.84, "asymmetry": 0.0, "isotope": "91Zr", "quadrupole_coupling_size_MHz": 16.4, "highest_NQR_line_MHz": 4.91}, "Ti1": {"Vzz_1e21_V_per_m2": 0.34, "asymmetry": 0.0, "isotope": "49Ti", "quadrupole_coupling_size_MHz": 2.04, "highest_NQR_line_MHz": 0.436}, "Ti2": {"Vzz_1e21_V_per_m2": 0.01}, "Co1": {"Vzz_1e21_V_per_m2": -0.6, "asymmetry": 0.0, "Vzz_axis": "along c", "isotope": "59Co", "quadrupole_coupling_size_MHz": 6.09, "highest_NQR_line_MHz": 1.3}, "Co2": {"Vzz_1e21_V_per_m2": 1.07, "asymmetry": 0.0, "Vzz_axis": "along c", "isotope": "59Co", "quadrupole_coupling_size_MHz": 10.9, "highest_NQR_line_MHz": 2.34}, "Co3": {"Vzz_1e21_V_per_m2": -1.19, "asymmetry": 0.0, "Vzz_axis": "along c (towards a neighbouring Co)", "isotope": "59Co", "quadrupole_coupling_size_MHz": 12.1, "highest_NQR_line_MHz": 2.59}}}, "ground_state": {"method": "r²SCAN", "program": "dft", "energy_above_hull_meV_per_atom": 17, "magnetic_order": "ferromagnetic", "kind_of_order_is_decided_in_this_method": false}, "notes_on_the_results": {"notes": ["By Löwdin's projections, Co1's d orbitals hold 7.78 electrons, and dxy + dx²−y² − (dxz + dyz)/2 − dz² is −0.01, with z along the axis of Vzz; Co2's d orbitals hold 7.78 electrons, and dxy + dx²−y² − (dxz + dyz)/2 − dz² is +0.03, with z along the axis of Vzz; Co3's d orbitals hold 7.78 electrons, and dxy + dx²−y² − (dxz + dyz)/2 − dz² is −0.01, with z along the axis of Vzz. These counts move charge from anions to cations, so they compare only between sites with like neighbours, and to about 0.03 electron. A positive imbalance makes Vzz more positive, but uneven p orbitals, which aren't counted, often outweigh it.", "At Zr, Ti1 and Ti2, a coarser mesh of k-points may change the gradient by up to a quarter, or by 0.04 × 10²¹ V/m² where it is small.", "At Ti2 the asymmetry comes out as 0.00, and 49Ti's coupling and highest NQR line as 0.068 and 0.015 MHz. Only Vzz is given as a value, and it shows only that the gradient is near zero, since in a metal so small a one may be mostly the k-mesh's noise.", "The remaining notes are on the crystal's structure and ground state.", "The magnetic order is undecided, since the lowest states are too close to rank with confidence."]}, "run_times": {"this_property": ["r²SCAN single point with electric field gradients, 2 runs (10 atoms, spin-polarised): 46 s (1,350 k-points) and 72 s (2,888 k-points) on 16 vCPUs (AMD EPYC).", "r²SCAN single point (10 atoms, 676 k-points, spin-polarised): 28 s on 16 vCPUs (AMD EPYC).", "Together these used 39 vCPU-minutes."]}}